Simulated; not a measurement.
{"formula": "Y2NiAl8", "space_group": "P4/mmm", "property": "plasma frequency and Fermi velocity", "method": {"name": "r²SCAN", "program": "The DFT code and BoltzTraP2 26.3.1", "known_error": "In our tests on 28 metals, its plasma frequencies missed the measured ones by 13% in the median and were mostly too high, most of all in the magnets Fe and FeSn, at 1.7 and 2.6 times the measured."}, "notes": ["BoltzTraP2 interpolated the bands from 1734 irreducible k-points. The sums over the Fermi surface are at 300 K, without spin–orbit coupling. The plasma frequency is Drude's, unscreened. All electrons are taken to have one mean free path λ, which isn't calculated. Correlations that make electrons heavier are left out."], "structure": {"cell": {"a": 4.219, "c": 11.044}, "sites": [["Y", "2g", 0, 0, 0.3082], ["Ni", "1a", 0, 0, 0], ["Al", "2e", 0, 0.5, 0.5], ["Al", "2h", 0.5, 0.5, 0.3026], ["Al", "4i", 0, 0.5, 0.1184]], "relaxed_in": "r²SCAN", "starting_structure": "a calculated one from the Alexandria database"}, "values": {"plasma_frequency_eV": 4.82, "rms_fermi_velocity_1e5_m_per_s": 7.65, "resistivity_times_mean_free_path_1e-16_ohm_m2": 17.1, "lowest_plasma_frequency_eV": 3.05, "highest_plasma_frequency_eV": 5.5, "resistivity_times_mean_free_path_along_best_axis_1e-16_ohm_m2": 13.6, "resistivity_times_mean_free_path_along_worst_axis_1e-16_ohm_m2": 35.9}, "ground_state": {"method": "r²SCAN", "program": "dft", "energy_above_hull_meV_per_atom": 34, "magnetic_order": "none"}, "notes_on_the_results": {"notes": ["The plasma frequency is 5.50 eV in the ab plane and 3.05 along c, with a root mean square of 4.82. On their own k-mesh, these sums have 0.27 states per eV and atom at the Fermi level.", "The resistivity times λ is 13.6 × 10⁻¹⁶ Ω m² in the ab plane and 35.9 along c, with a harmonic mean of 17.1."]}, "run_times": {"this_property": ["r²SCAN single point with band energies (11 atoms, 256 k-points, bands at 50 k-points): 12 s on 4 vCPUs (AMD EPYC).", "r²SCAN single point with band energies, 8 runs (11 atoms, 256 k-points): from 8 s (bands at 105 k-points) to 25 s (bands at 320 k-points) on 16 vCPUs (AMD EPYC), summing to 2.2 min.", "BoltzTraP2, band interpolation and Boltzmann transport, 5 runs (11 atoms, 6 bands): from 7 s (270 irreducible k-points) to 33 s (1,734 irreducible k-points) on 4 vCPUs (AMD EPYC), summing to 68 s.", "Together these used 41 vCPU-minutes."]}}